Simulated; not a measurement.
{"formula": "La4Te3S4", "space_group": "C2/m", "property": "Seebeck coefficient against doping and temperature", "of": {"carriers": "holes"}, "method": {"name": "Boltzmann equation at a constant relaxation time, on r²SCAN's bands with spin–orbit coupling and without rVV10", "program": "The DFT code and BoltzTraP2 26.3.1", "known_error": "In our only tests with gaps over 1 eV in r²SCAN, on three oxides and TiCoSb, whose gaps reach 2.2 eV, it fell short of all 14 measured coefficients, typically by a third."}, "notes": ["Each mass is that of one parabolic band with as many holes and the same conductivity or Seebeck coefficient.", "While one sign of carrier conducts, the coefficient depends on how the relaxation time changes with energy, and not on its length. The second set of values has scattering in proportion to the density of states, which in doped crystals missed measurements by more, nearly always falling short, and sometimes had the wrong sign.", "The highest power factor is sought among the dopings of 10¹⁷ to 10²¹ per cm³ that give the coefficient the carriers' own sign, and leave the Fermi level within 0.5 eV of the gap.", "Doping only moves the Fermi level in the static crystal's bands, which is crude at 10²¹ per cm³. Phonon drag and polarons are left out, and whether the crystal can be so doped or so heated isn't calculated.", "The remaining notes are on the crystal's structure and ground state.", "The gap in r²SCAN+rVV10 is typically 20 to 30% too narrow, by our tests."], "caution": "Some of these results are doubtful; see the notes after them.", "structure": {"cell": {"a": 7.026, "b": 14.578, "c": 7.009, "beta": 100.59}, "sites": [["La", "8j", 0.2425, 0.3416, 0.7464], ["Te", "2a", 0, 0, 0], ["Te", "4i", 0.3696, 0, 0.6298], ["S", "4g", 0, 0.2759, 0], ["S", "4h", 0, 0.2184, 0.5]], "relaxed_in": "r²SCAN+rVV10", "starting_structure": "a guess, made by putting other elements into another crystal's structure, and relaxing or resizing it with learned potentials"}, "values": {"net_doping_per_cm3": [1e+18, 1e+19, 1e+20, 1e+21], "seebeck_coefficient_microvolt_per_K": {"300 K": [650, 452, 258, 77], "600 K": [712, 514, 315, 115], "900 K": [744, 545, 347, 147]}, "seebeck_coefficient_with_scattering_by_density_of_states_microvolt_per_K": {"300 K": [568, 370, 181, 24], "600 K": [665, 467, 270, 80], "900 K": [713, 515, 317, 124]}, "seebeck_coefficient_by_axis_microvolt_per_K": {"best conducting": {"300 K": [641, 443, 248, 65], "600 K": [706, 507, 309, 110], "900 K": [745, 547, 348, 153]}, "second": {"300 K": [662, 464, 269, 88], "600 K": [717, 518, 320, 116], "900 K": [738, 540, 341, 135]}, "third": {"300 K": [676, 479, 287, 107], "600 K": [732, 534, 336, 132], "900 K": [754, 556, 357, 153]}}, "conductivity_over_relaxation_time_1e18_per_ohm_m_s": {"300 K": [0.017, 0.17, 1.6, 10], "600 K": [0.0086, 0.085, 0.83, 6.2], "900 K": [0.0057, 0.056, 0.55, 4.5]}, "conductivity_over_relaxation_time_by_axis_1e18_per_ohm_m_s": {"best conducting": {"300 K": [0.03, 0.3, 2.8, 17], "600 K": [0.014, 0.14, 1.4, 9.9], "900 K": [0.0093, 0.093, 0.91, 7.3]}, "second": {"300 K": [0.016, 0.16, 1.5, 11], "600 K": [0.0088, 0.088, 0.85, 6.6], "900 K": [0.0058, 0.058, 0.57, 4.6]}, "third": {"300 K": [0.0042, 0.042, 0.4, 3.3], "600 K": [0.0026, 0.026, 0.26, 2.2], "900 K": [0.0019, 0.019, 0.18, 1.6]}}, "undoped_seebeck_coefficient_microvolt_per_K": {"900 K": -897}, "undoped_seebeck_coefficient_with_scattering_by_density_of_states_microvolt_per_K": {"900 K": -1053}, "undoped_seebeck_coefficient_by_axis_microvolt_per_K": {"best conducting": {"900 K": -1017}, "second": {"900 K": 217}, "third": {"900 K": 22}}, "undoped_conductivity_over_relaxation_time_1e18_per_ohm_m_s": {"900 K": 0.00015}, "undoped_conductivity_over_relaxation_time_by_axis_1e18_per_ohm_m_s": {"best conducting": {"900 K": 0.0004}, "second": {"900 K": 3.3e-05}, "third": {"900 K": 1.3e-05}}, "undoped_carriers_of_each_sign_per_cm3": {"900 K": 3400000000000000.0}, "fermi_level_below_the_valence_band_top_eV": {"300 K": [-0.13, -0.07, -0.01, 0.07], "600 K": [-0.34, -0.22, -0.1, 0.04], "900 K": [-0.56, -0.38, -0.2, 0.0]}, "conductivity_mass_in_electron_masses": {"300 K": [1.7, 1.7, 1.8, 2.8], "600 K": [3.3, 3.3, 3.4, 4.5], "900 K": [5.0, 5.0, 5.1, 6.3]}, "seebeck_mass_in_electron_masses": {"300 K": [3.4, 3.4, 3.4, 2.7], "600 K": [2.7, 2.7, 2.7, 2.1], "900 K": [2.3, 2.3, 2.3, 2.0]}, "highest_power_factor_over_relaxation_time_1e10_W_per_m_K2_s": {"300 K": 12, "600 K": 12, "900 K": 11}, "doping_at_that_power_factor_per_cm3": {"300 K": 3e+20, "600 K": 4e+20, "900 K": 5e+20}, "seebeck_coefficient_at_that_power_factor_microvolt_per_K": {"300 K": 181, "600 K": 196, "900 K": 200}, "gap_of_these_bands_eV": 1.93}, "ground_state": {"method": "r²SCAN+rVV10", "program": "dft", "energy_above_hull_meV_per_atom": 28, "magnetic_order": "none"}, "notes_on_the_results": {"notes": ["The bands have a gap of 1.93 eV, against a gap of 2.00 eV without spin–orbit coupling. r²SCAN puts empty f bands too low and filled ones too high, so these results would be unreliable if the narrow f bands of La lay near a band edge, which this calculation doesn't tell.", "Within 0.3 eV of their top, the valence bands have maxima at the zone-boundary point k = (0.5, 0.5, 0) (2 valleys), at the zone-boundary point k = (0, 0, 0.5) (one valley, 0.02 eV lower), at a point near k = (0.55, 0.02, −0.48) (2 valleys, 0.04 eV lower), at the zone-boundary point k = (0, 1, 0) (one valley, 0.11 eV lower) and further off at other points. Here k is in the reciprocal axes of the conventional cell. Valleys with a barrier of under 15 meV between them count as one. Where two bands cross, the interpolation can make the crossing look like a valley.", "The sums count the calculated bands' states within 1.2 eV of the band edges, with BoltzTraP2's limit on the Fermi function's argument (fd._FD_XMAX) set to 60. For the second set, our script finds the mean squared velocity at each energy in bins of 0.005 meV, on up to eight randomly shifted k-meshes.", "BoltzTraP2 interpolated the bands from 497 k-points that symmetry leaves distinct, and misses further points near the edges by about 1 meV. As a check, the sums were repeated with those further points in the interpolation, with other random shifts. That changes the given tables of Seebeck coefficients and conductivities by 4% or less, with a coefficient's size taken as at least 86 μV/K and at most 500.", "The undoped values hang on the gap, and the coefficient above all on the assumption that electrons and holes have the same relaxation time. At 900 K they hold only for a perfect crystal, since a real one's defects can outnumber so few carriers. At 300 and 600 K so few carriers cross the gap that they aren't given.", "The values without an axis are for grains of all orientations side by side. In so low a symmetry the axes are the conductivity's principal ones, which are found anew at each doping and temperature. It can conduct under 5% as well along the third as it does at best, so the coefficient there is of little use."]}, "run_times": {"this_property": ["r²SCAN single point, 2 runs (11 atoms): 11 s (32 k-points) and 29 s (135 k-points) on 4 vCPUs (AMD EPYC).", "r²SCAN single point with band energies, 2 runs (11 atoms, 32 k-points): 10 s (bands at 53 k-points) and 13 s (bands at 73 k-points) on 16 vCPUs (AMD EPYC).", "r²SCAN single point with band energies (11 atoms, 32 k-points, bands at 15 k-points): 15 s on 4 vCPUs (AMD EPYC).", "r²SCAN+SOC single point with band energies, 3 runs (11 atoms, 32 k-points): from 42 s (bands at 46 k-points) to 73 s (bands at 264 k-points) on 16 vCPUs, summing to 3.1 min.", "BoltzTraP2, band interpolation and Boltzmann transport, 2 runs (11 atoms, 14 bands): 25 s (497 irreducible k-points) and 26 s (529 irreducible k-points) on 4 vCPUs (Intel Xeon).", "BoltzTraP2, band interpolation and search for valleys (11 atoms, 14 bands, 497 irreducible k-points): 3 s on 4 vCPUs (AMD EPYC).", "Together these used 64 vCPU-minutes."]}}